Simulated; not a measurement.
{"formula": "SmAu3Al7", "space_group": "R-3c", "property": "optical response and colour of a metal", "method": {"name": "r²SCAN", "program": "our DFT code", "known_error": "In our tests on 21 metals, its reflectance near 633 nm missed the measured one by 4 percentage points in the median, but by 19 to 28 in copper, TiN and AuAl₂, and in an earlier test by 38 in VN."}, "notes": ["The spectrum is that of independent particles, without local fields or spin–orbit coupling. The free electrons' damping isn't calculated, but taken as 0.1 eV. The transitions between bands are smeared by 0.1 eV, and their lifetimes, which would smooth peaks and dips, are left out.", "A reflectance is a flat surface's at normal incidence, and the colour is that of its mirror reflection in daylight. They and ε are means over polarisations. The film is free-standing and has that mean ε, and the sunlight is AM1.5G. The sphere is far smaller than the wavelength, and a value for a range is a mean over photon energy.", "r²SCAN puts the filled d bands of Au too high, so any transitions from them begin too low, in a true metal by some tenths of an eV. The 4f electrons of Sm are held in the core, so every transition from or to them is missing.", "The lowest plasmon is taken as the first energy at which ε₁ rises through zero with an ε₂ under 2, or under 5 if that zero is sharp. The strongest peak of energy loss can lie far higher. Over 8 eV ε₁ often grazes zero, so the plasmon can be many eV wide, and another zero could have counted. Its energy hasn't been tested against measurement.", "The remaining notes are on the crystal's structure and ground state.", "Sm is calculated as trivalent, with its 4f electrons held in the core, so their moment and levels are left out. Its PAW file is pslibrary's, regenerated with an added f projector that was set by agreement with VASP.", "The ground state's values with spin–orbit coupling are our DFT code's without it, plus the changes that VASP finds in r²SCAN, since our DFT code can't add it with our PAW files that hold 4f electrons in the core."], "values": {"unscreened_plasma_energy_of_free_electrons_eV": 3.63, "least_unscreened_plasma_energy_over_polarisations_eV": 2.35, "polarisation_of_plasmon_and_onset": "across c", "lowest_plasmon_eV": 15.46, "interband_onset_eV": null, "reflectance_percent": {"450 nm": 57, "550 nm": 58, "633 nm": 59, "650 nm": 59}, "permittivity_at_633_nm": {"ε1": 6.5, "ε2": 32}, "interband_ε2": {"0.5 eV": 21, "0.75 eV": 18, "1 eV": 28, "1.25 eV": 31, "1.5 eV": 29, "2 eV": 32, "3 eV": 22, "5 eV": 7.1}, "colour_CIELAB": {"L*": 81, "a*": 0, "b*": 1, "C*": 1}, "sunlight_absorbed_by_an_opaque_piece_percent": 43, "daylight_through_a_10_nm_film_percent": 15, "width_of_hyperbolic_range_eV": 0.0, "absorption_of_a_small_sphere_in_water_um2_per_um3": {"400 to 700 nm": 10, "700 to 1350 nm": 3.4}, "mean_interband_ε2_from_800_to_2500_nm": 25}, "structure": {"cell": {"a": 8.086, "c": 21.027}, "sites": [["Sm", "6b", 0, 0, 0], ["Au", "18e", 0.3235, 0, 0.25], ["Al", "6a", 0, 0, 0.25], ["Al", "36f", 0.01, 0.2045, 0.1371]], "relaxed_in": "r²SCAN", "starting_structure": "a measured one from the Crystallography Open Database"}, "ground_state": {"method": "r²SCAN", "program": "our DFT code", "energy_above_hull_meV_per_atom": 5, "magnetic_order_without_4f_moments": "none"}, "notes_on_the_results": {"notes": ["The free electrons' plasma energy is 3.63 eV (4.1 across c and 2.4 along c). The plasmon is given for light polarised across c, where the crystal conducts best. That polarisation's ε₁ first rises through zero at 0.73 eV, but with an ε₂ of 25 that is too damped to count as a plasmon. The lowest zero that is sharp, or has little loss, is the plasmon at 15.46 eV.", "Up to 8 eV, the mean ε₂ of the transitions between bands has a local peak of 33 at 1.9 eV. For light polarised across c, the ε₂ of the transitions between bands is already over 1 at 0.3 eV, the lowest energy that is looked at, so no onset is given. A clear window, in which it stays under 1 just above the plasmon, is looked for only where the plasmon lies under 5 eV.", "At 633 nm, depending on the polarisation, it reflects 59% across c and 57% along c, a contrast of 2 points.", "The absorption of a small sphere of it in water has no strong, clear peak between 0.5 and 5 eV, but rises to 61 μm² per μm³ by 5 eV. The sphere's plasmon needs ε₁ near −3.5 and a small ε₂.", "From 2.14 eV to 2.98 eV, ε₁ is negative for one polarisation and positive for another, and that is the widest of several such stretches. But to count as hyperbolic it has to be larger in size than ε₂ in both, and no such range is 0.05 eV wide. Within that stretch it comes nearest at 2.83 eV, where ε is −3.5 + 20i across c and 4.7 + 27i along c."]}, "run_times": {"this_property": ["Our DFT code, r²SCAN single point with independent-particle optics (22 atoms, 162 k-points, 126 empty bands): 37 min on 16 vCPUs (AMD EPYC)."]}}